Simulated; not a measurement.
{"formula": "C14H14F2N2NiO10S2", "space_group": "P-1", "property": "band gap", "method": {"name": "HSE06, without phonons or spin–orbit coupling", "program": "dft", "known_error": "In our tests on 44 magnetic insulators of 3d metals, HSE06 missed the measured gap, mostly an edge of absorption, by 0.7 eV on average, and was usually too wide."}, "notes": ["The least direct gap is taken within one spin.", "Excitations within a partly filled d shell can absorb light far below this gap.", "Coordinates of k are in the reciprocal axes of the conventional cell.", "The remaining notes are on the crystal's structure and ground state.", "r²SCAN+rVV10 can choose the wrong magnetic order, or give one to a crystal that really has none."], "caution": "The crystal's structure or ground state is in some doubt; see the notes after the results.", "values": {"band_gap_eV": 4.3, "gap_type": "between opposite spins", "valence_top_at": "zone-boundary point k = (0, 0, 0.5)", "conduction_bottom_at": "Γ", "least_direct_gap_eV": 4.4, "least_direct_gap_at": "zone-boundary point k = (0, 0, 0.5)"}, "structure": {"cell": {"a": 6.914, "b": 7.791, "c": 9.463, "alpha": 100.35, "beta": 106.07, "gamma": 111.8}, "sites": [["N", "2i", 0.2582, 0.1403, 0.2137], ["H", "2i", 0.0181, 0.6056, 0.1828], ["H", "2i", 0.0556, 0.7133, 0.4612], ["H", "2i", 0.0783, 0.7621, 0.841], ["H", "2i", 0.2479, 0.818, 0.0095], ["H", "2i", 0.2653, 0.0945, 0.8465], ["H", "2i", 0.3339, 0.2795, 0.9785], ["H", "2i", 0.3077, 0.3322, 0.6691], ["Ni", "1a", 0, 0, 0], ["C", "2i", 0.1716, 0.6429, 0.2781], ["C", "2i", 0.1926, 0.7039, 0.4317], ["C", "2i", 0.2242, 0.1992, 0.3452], ["C", "2i", 0.3516, 0.6298, 0.2474], ["C", "2i", 0.3967, 0.7522, 0.5462], ["C", "2i", 0.4241, 0.2584, 0.4874], ["C", "2i", 0.4435, 0.3212, 0.6391], ["O", "2i", 0.0486, 0.2045, 0.3468], ["O", "2i", 0.0927, 0.7839, 0.9493], ["O", "2i", 0.2042, 0.1684, 0.8988], ["O", "2i", 0.3658, 0.668, 0.8021], ["O", "2i", 0.4788, 0.0074, 0.8131], ["S", "2i", 0.4833, 0.8248, 0.7498], ["F", "2i", 0.3288, 0.5698, 0.0985]], "relaxed_in": "r²SCAN+rVV10", "starting_structure": "a measured one from the Crystallography Open Database"}, "ground_state": {"method": "r²SCAN+rVV10", "program": "dft", "energy_above_hull_meV_per_atom": 237, "band_gap_eV": 2.93, "magnetic_order": "ferromagnetic", "kind_of_order_is_decided_in_this_method": false}, "notes_on_the_results": {"notes": ["The valence top is in the minority spin, and the conduction bottom in the other.", "The remaining notes are on the crystal's structure and ground state.", "Its volume ends 5% smaller than in the measured structure from which it began. The calculation leaves out thermal and zero-point expansion.", "The magnetic order is undecided, since the lowest states are too close to rank with confidence."]}, "run_times": {"this_property": ["HSE06 single point with band energies (45 atoms, 18 k-points, bands at 6 k-points, spin-polarised): 77 s on 16 vCPUs (Intel Xeon)."]}}